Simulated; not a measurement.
{"molecule": "Ni(PMe3)", "what": "The cross section and rate for the ionisation of (trimethylphosphine)nickel by electrons, with its polarisability, in the gas", "formula": "C3H9NiP", "ligands": {"PMe3": "trimethylphosphine"}, "about": "Each species is calculated as one molecule in vacuum, in its lowest form found. Molecules are chosen to fill series, and some have never been made.", "series": ["The ions of M(PMe3), in the gas", "The ions of NiL (L neutral), in the gas", "The ions of Ni(CO)ₙ(PMe3), in the gas"], "method": {"structure": "The lowest form found of the neutral, a singlet, from starts that the learned potential OrbMol-v2 proposed. It was relaxed in ωB97X-D3(BJ), in PySCF.", "cross_section": "The binary-encounter-Bethe (BEB) model of Kim and Rudd (Phys. Rev. A 50, 3954), a formula with no fitted constant, on the binding and kinetic energies of Hartree–Fock orbitals from PySCF 2.15.1. Those are in def2-TZVP. The level with the largest share (99%) of the orbital that ωB97X-D3(BJ)'s ion lacks is moved to ωB97M-V's vertical ionisation energy, as is any that lies above that, and the others keep Hartree–Fock's energies, which are often too deep. The rates depend strongly on those levels, so they're rougher than the peak. It's the total over all the ions that a collision gives, but leaves out excitation followed by autoionisation. Orbitals of like energies are listed together. Atoms beyond Ne have that basis uncontracted, and SBKJC core potentials, after Huo and Kim (Chem. Phys. Lett. 319, 576). Ionisation from those cores is left out.", "on_G₀W₀'s_levels": "The same sum, on ωB97X-D3(BJ)'s orbitals in that basis, with their binding energies from PySCF's G₀W₀ (density-fitted, by analytic continuation), and with no level moved. Each estimates a band of the photoelectron spectrum, without spin–orbit coupling, though beyond about 20 eV a real band often breaks up into satellites. Levels that DFT puts deeper than 40 eV only keep DFT's energies, and are marked so. A level's make-up is Löwdin's, in the free atoms' orbitals.", "dipole_and_polarisability": "ωB97M-V without its VV10 term, in PySCF, with all electrons in x2c-TZVPPall and diffuse functions. The polarisability is the electronic part alone, from the dipole in small static fields."}, "checks_against_measurements": ["On 1 measured peak cross section of a transition metal's compound, BEB on Hartree–Fock's levels is off by 0.30 Å² (2.0%), but that is too few to judge. BEB on G₀W₀'s levels is off by 9.7%.", "The rates, and the cross sections away from the peak, aren't checked.", "On 23 measured first photoelectron bands of transition metals' compounds (mostly closed shells), G₀W₀ is off by a mean of 0.25 eV (2.6%) and at most 0.7 eV, which passes the limit of 5% that was set beforehand. Their deeper levels aren't checked.", "On 16 measured polarisabilities (of hydrides, halides, three metallocenes and OsO4), ωB97M-V is off by a mean of 0.31 Å³ (3.6%), which passes the limit of 6% that was set beforehand, as do its trends. It had no case like this one, so this counts as unchecked."], "doubts": ["Some of these results are doubtful; see the notes after them."], "vertical_ionisation_energy_eV": {"ωB97M-V": 5.39, "PBE0-D3(BJ)": 5.41, "r²SCAN-D4": 5.92, "B2GP-PLYP-D3(BJ)": 6.59, "CCSD(T)": 6.01}, "Hartree–Fock_orbitals_[binding_eV,kinetic_eV,electrons]": [[5.4, 65.5, 2], [11.9, 33.6, 2], [12.2, 231.4, 4, "moved to the ionisation energy"], [12.9, 85.8, 4], [14.0, 168.7, 4], [15.1, 27.6, 2], [15.7, 30.1, 4], [16.5, 26.1, 4], [17.0, 22.8, 2], [20.5, 23.0, 2], [26.1, 33.6, 4], [28.7, 24.7, 2], [85.2, 125.8, 6], [131.2, 66.4, 2], [306.0, 435.9, 6]], "BEB_cross_section_Å²": {"8 eV": 1.36, "10 eV": 2.27, "12 eV": 3.0, "15 eV": 4.29, "20 eV": 7.24, "30 eV": 11.9, "50 eV": 16.0, "70 eV": 17.1, "100 eV": 17.0, "200 eV": 14.2, "500 eV": 8.94, "1000 eV": 5.61}, "its_peak": {"eV": 80, "Å²": 17.2}, "BEB_rate_coefficient_for_Maxwellian_electrons_m³_per_s": {"kT = 2 eV": {"value": 2.9e-15, "with_the_methods'_highest_and_lowest_ionisation_energies": [1.3e-15, 2.9e-15]}, "kT = 3 eV": {"value": 1.1e-14, "with_the_methods'_highest_and_lowest_ionisation_energies": [5.8e-15, 1.1e-14]}, "kT = 5 eV": {"value": 3.7e-14, "with_the_methods'_highest_and_lowest_ionisation_energies": [2.6e-14, 3.7e-14]}, "kT = 10 eV": {"value": 1.4e-13, "with_the_methods'_highest_and_lowest_ionisation_energies": [1.1e-13, 1.4e-13]}}, "on_G₀W₀'s_levels": {"G₀W₀_levels_[binding_eV,kinetic_eV,electrons,make-up]": [[5.5, 220.5, 4, "98% Ni 3d"], [5.6, 145.1, 2, "63% Ni 3d, 30% Ni 4s"], [6.0, 203.4, 4, "92% Ni 3d"], [10.0, 51.0, 2, "46% P 3p"], [11.8, 31.1, 4, "59% C 2p, 20% P 3p"], [13.7, 28.1, 2, "58% C 2p, 40% H 1s"], [14.1, 27.0, 4, "59% C 2p, 36% H 1s"], [14.8, 24.5, 4, "59% C 2p, 30% H 1s"], [15.3, 22.9, 2, "56% C 2p, 30% H 1s"], [17.7, 23.8, 2, "38% C 2p, 29% P 3s"], [22.4, 34.4, 4, "52% C 2s, 36% H 1s"], [24.2, 24.6, 2, "41% C 2s, 24% H 1s"], [69.9, 124.8, 6, "100% Ni 3p", "DFT's"], [110.7, 65.7, 2, "99% Ni 3s", "DFT's"], [279.4, 435.5, 6, "99% C 1s", "DFT's"]], "BEB_cross_section_Å²": {"8 eV": 1.26, "10 eV": 2.26, "12 eV": 3.33, "15 eV": 5.38, "20 eV": 9.54, "30 eV": 15.3, "50 eV": 19.9, "70 eV": 21.0, "100 eV": 20.6, "200 eV": 17.2, "500 eV": 10.8, "1000 eV": 6.8}, "its_peak": {"eV": 77, "Å²": 21.0}, "BEB_rate_coefficient_for_Maxwellian_electrons_m³_per_s": {"kT = 2 eV": 2.9e-15, "kT = 3 eV": 1.2e-14, "kT = 5 eV": 4.5e-14, "kT = 10 eV": 1.7e-13}, "agreement": "Its first level, at 5.49 eV, is 1% above ωB97M-V's vertical ionisation energy without its spin–orbit shift. Its peak is 22% above that on Hartree–Fock's levels, and its rate at kT = 3 eV is 10% above theirs."}, "in_ωB97M-V": {"dipole_moment_D": 1.13, "mean_polarisability_Å³": 16.6}, "atoms_in_ωB97X-D3(BJ)_Å": "Ni 0.000 0.000 0.000; C 1.254 -2.559 1.649; P 0.972 -0.750 1.613; C 0.197 -0.488 3.251; C 2.666 -0.131 1.929; H 1.843 -2.854 0.769; H 0.287 -3.080 1.602; H 1.788 -2.867 2.563; H -0.806 -0.940 3.256; H 0.084 0.591 3.432; H 0.800 -0.932 4.059; H 3.301 -0.346 1.057; H 3.106 -0.598 2.824; H 2.635 0.960 2.066", "notes_on_the_results": {"doubts": ["ωB97M-V is 0.62 eV from CCSD(T) for the vertical ionisation energy, so the main value is unsure.", "CCSD(T) is unsure, since its triples move it by 0.86 eV for the vertical ionisation energy.", "The double hybrid lies 0.68 eV outside the other functionals' range for the vertical ionisation energy. Either side may be wrong, as where one determinant describes a species badly.", "The triplet of Ni(PMe3) lies too close to its singlet to be sure of its spin."]}, "run_times": ["ωB97X-D3(BJ) relaxations of a neutral species, with its vibrations, and its single points in four functionals and with spin–orbit coupling, and its ions at that structure, its Hartree–Fock orbitals and its dipole in small fields, in PySCF (14 atoms): 1,451 s on 8 vCPUs (AMD EPYC).", "a repeat of a neutral's Hartree–Fock orbitals, in PySCF (14 atoms): 12 s on 16 vCPUs (AMD EPYC).", "ωB97X-D3(BJ) single points of a neutral and its cation, with the neutral's Hartree–Fock orbitals and G0W0 levels, in PySCF (14 atoms): 241 s on 4 vCPUs (Intel Xeon)."]}